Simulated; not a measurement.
{"formula": "BaAg3Te3", "space_group": "P6_3/m", "property": "optical response and colour of a metal", "method": {"name": "r²SCAN+rVV10", "program": "dft", "known_error": "In our tests on 21 metals, its reflectance near 633 nm missed the measured one by 4 percentage points in the median, but by 19 to 28 in copper, TiN and AuAl₂, and in an earlier test by 38 in VN."}, "notes": ["The spectrum is that of independent particles, without local fields or spin–orbit coupling. The free electrons' damping isn't calculated, but taken as 0.1 eV. The transitions between bands are smeared by 0.1 eV, and their lifetimes, which would smooth peaks and dips, are left out.", "A reflectance is a flat surface's at normal incidence, and the colour is that of its mirror reflection in daylight. They and ε are means over polarisations. The film is free-standing and has that mean ε, and the sunlight is AM1.5G. The sphere is far smaller than the wavelength, and a value for a range is a mean over photon energy. The dip is the lowest clear local minimum from 390 to 750 nm, and its place is only rough.", "r²SCAN+rVV10 puts the filled d bands of Ag too high, so any transitions from them begin too low, in a true metal by some tenths of an eV.", "The lowest plasmon is taken as the first energy at which ε₁ rises through zero with an ε₂ under 2, or under 5 if that zero is sharp. The strongest peak of energy loss can lie far higher."], "structure": {"cell": {"a": 10.642, "c": 4.638}, "sites": [["Ag", "6h", 0.4301, 0.0428, 0.25], ["Ba", "2c", "1/3", "2/3", 0.25], ["Te", "6h", 0.3812, 0.2791, 0.25]], "relaxed_in": "r²SCAN+rVV10", "starting_structure": "a calculated one from the Alexandria database"}, "values": {"unscreened_plasma_energy_of_free_electrons_eV": 1.88, "least_unscreened_plasma_energy_over_polarisations_eV": 1.55, "polarisation_of_plasmon_and_onset": "along c", "lowest_plasmon_eV": 1.59, "interband_onset_eV": null, "width_of_clear_window_above_plasmon_eV": 0.0, "reflectance_percent": {"450 nm": 29, "550 nm": 22, "633 nm": 15, "650 nm": 14}, "permittivity_at_633_nm": {"ε1": 5.2, "ε2": 0.36}, "dip_in_reflectance": {"wavelength_nm": 720, "reflectance_percent": 7}, "interband_ε2": {"0.5 eV": 11, "0.75 eV": 11, "1 eV": 6.1, "1.25 eV": 4.9, "1.5 eV": 3.7, "2 eV": 0.3, "3 eV": 7.0, "5 eV": 7.8}, "colour_CIELAB": {"L*": 53, "a*": -2, "b*": -13, "C*": 13}, "sunlight_absorbed_by_an_opaque_piece_percent": 73, "daylight_through_a_10_nm_film_percent": 80, "width_of_hyperbolic_range_eV": 0.0, "absorption_of_a_small_sphere_in_water_um2_per_um3": {"400 to 700 nm": 3.2, "700 to 1350 nm": 12}, "mean_interband_ε2_from_800_to_2500_nm": 7.2}, "ground_state": {"method": "r²SCAN+rVV10", "program": "dft", "energy_above_hull_meV_per_atom": 103, "magnetic_order": "none"}, "notes_on_the_results": {"notes": ["The free electrons' plasma energy is 1.88 eV (1.6 across c and 2.4 along c). The plasmon is given for light polarised along c, where the crystal conducts best. That polarisation's ε₁ first rises through zero at 0.67 eV, but with an ε₂ of 8.3 that is too damped to count as a plasmon. The lowest zero that is sharp, or has little loss, is the plasmon at 1.59 eV. By axis, the lowest plasmons are: none under 8 eV (a zero at 0.94 eV is too damped) across c and 1.59 eV (a zero at 0.67 eV is too damped) along c.", "Up to 8 eV, the mean ε₂ of the transitions between bands has a local peak of 11 at 3.3 eV. For light polarised along c, the ε₂ of the transitions between bands is already over 1 at 0.3 eV, the lowest energy that is looked at, so no onset is given. But it falls under 1 higher up. Counting only energies below 5 eV, it stays there longest from 1.63 eV, and that stretch ends at 2.66 eV. It is over 1 at the plasmon, so no clear window, in which it would stay under 1, opens there.", "At 633 nm, depending on the polarisation, it reflects 17% across c and 12% along c, a contrast of 5 points.", "Between 0.5 and 5 eV, a small sphere of it in water absorbs with its most prominent peak at 1.49 eV, where its cross-section for each volume is 21 μm² per μm³ and ε is −1.7 + 3.0i for the polarisation that absorbs most. By 5 eV that cross-section has risen further, to 55. The sphere's plasmon needs ε₁ near −3.5 and a small ε₂.", "From 6.31 eV to 6.96 eV, ε₁ is negative for one polarisation and positive for another, and that is the widest of several such stretches. But to count as hyperbolic it has to be larger in size than ε₂ in both, and no such range is 0.05 eV wide. Within that stretch it comes nearest at 6.56 eV, where ε is 1.1 + 4.5i across c and −1.1 + 4.7i along c."]}, "run_times": {"this_property": ["r²SCAN+rVV10 single point with independent-particle optics (14 atoms, 160 k-points, 248 bands, k·p interpolation between the k-points): 82 s on 16 vCPUs (Intel Xeon)."]}}